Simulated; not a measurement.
{"formula": "Gd2Zr2O7", "space_group": "P2_1/c", "property": "relaxed structure and formation energy", "method": {"name": "r²SCAN", "program": "dft", "known_error": "On oxides and halides in our tests, it missed measured formation enthalpies by 0.07 eV per atom and volumes by 1% on average. Its competing phases and elements may have used any of our builds. Put on one zero, their energies agreed within 0.13 meV per atom in nine of ten, but about one magnetic run in fifty ended in another state."}, "notes": ["A learned potential took the relaxation's first steps, and DFT finished it. No distortion of lower symmetry was looked for, except any that an order of spins or orbitals brings, so the crystal may be unstable against one.", "The hull is built from a list of measured and predicted phases of these elements, in the same method. Most of those were relaxed by a learned potential and then loosely by DFT, which in a few left the potential's cell as it was.", "In our tests the cohesive energies of 22 transition metals missed by 0.4 eV per atom on average, and a compound carries its elements' errors in proportion.", "A label such as Gd1 counts that element's sites, in the structure's order.", "The formation energy is relative to ferromagnetic hcp Gd, ω-Zr (lower in r²SCAN than its usual form) and O₂ molecules.", "The gap in r²SCAN is typically 20 to 30% too narrow, by our tests.", "r²SCAN can choose the wrong magnetic order, or give one to a crystal that really has none."], "caution": "Some of these results are doubtful; see the notes after them.", "structure": {"cell": {"a": 7.233, "b": 6.78, "c": 12.784, "beta": 105.23}, "sites": [["Gd", "4e", 0.0299, 0.0926, 0.3591], ["Gd", "4e", 0.1795, 0.1379, 0.1111], ["Zr", "4e", 0.3071, 0.5889, 0.3884], ["Zr", "4e", 0.4414, 0.6083, 0.1066], ["O", "4e", 0.0655, 0.7366, 0.8287], ["O", "4e", 0.0873, 0.0853, 0.9212], ["O", "4e", 0.1812, 0.052, 0.5425], ["O", "4e", 0.2975, 0.1403, 0.2951], ["O", "4e", 0.3106, 0.596, 0.232], ["O", "4e", 0.4088, 0.5797, 0.5759], ["O", "4e", 0.453, 0.6592, 0.9394]], "relaxed_in": "r²SCAN", "before_relaxation": {"source": "a calculated one from the Alexandria database", "space_group": "P2_1/c", "cell": {"a": 7.292, "b": 6.86, "c": 12.906, "beta": 105.26}, "sites": [["Gd", "4e", 0.0314, 0.0912, 0.3601], ["Gd", "4e", 0.1779, 0.1362, 0.1105], ["Zr", "4e", 0.3064, 0.5897, 0.3886], ["Zr", "4e", 0.4416, 0.6084, 0.1072], ["O", "4e", 0.0644, 0.7356, 0.8301], ["O", "4e", 0.0868, 0.0862, 0.9211], ["O", "4e", 0.1806, 0.0547, 0.5427], ["O", "4e", 0.2963, 0.1357, 0.2936], ["O", "4e", 0.3075, 0.5962, 0.2315], ["O", "4e", 0.4093, 0.5798, 0.5768], ["O", "4e", 0.4525, 0.6586, 0.9401]]}}, "values": {"formation_energy_eV_per_atom": -3.667, "energy_above_hull_meV_per_atom": 98, "cohesive_energy_eV_per_atom": 7.24, "band_gap_eV": 4.31, "gap_is_direct": false, "least_direct_gap_eV": 4.35, "density_g_per_cm3": 6.69, "volume_Å3_per_atom": 13.75, "magnetic_order": "ferrimagnetic", "kind_of_order_is_decided_in_this_method": false, "net_moment_μB_per_formula_unit": 0.0, "dimensions_of_bonding": 3, "is_polar": false, "nearest_neighbours_Å": {"Zr–O": 1.99, "Gd–O": 2.27}, "neighbours": {"Gd1": "7 O at 2.29 to 2.59 Å [1 more O at 3.42 Å]", "Gd2": "6 O at 2.27 to 2.40 Å [1 more O at 3.21 Å]", "Zr1": "6 O at 2.01 to 2.32 Å", "Zr2": "6 O at 1.99 to 2.19 Å", "O1": "1 Zr at 2.08 Å and 3 Gd (1 at 2.27, 1 at 2.29 and 1 at 2.59 Å)", "O2 and O3": "1 Zr at 2.11 to 2.14 Å and 3 Gd at 2.28 to 2.43 Å", "O4": "1 Zr at 1.99 Å and 2 Gd at 2.28 and 2.31 Å", "O5": "2 Zr at 2.01 and 2.07 Å (154° apart) and 1 Gd at 2.43 Å", "O6": "3 Zr (1 at 2.15, 1 at 2.29 and 1 at 2.32 Å) and 1 Gd at 2.35 Å", "O7": "3 Zr (1 at 2.02, 1 at 2.11 and 1 at 2.19 Å)"}, "shortest_distances_of_other_pairs_Å": {"Zr–Zr": 3.39, "Gd–Zr": 3.45, "Gd–Gd": 3.5}, "lowest_mixture_of_other_formulas": [{"formula": "Gd4Zr3O12", "space_group": "P-1", "share_of_atoms": 0.864, "formation_energy_eV_per_atom": -3.768, "structure_is_by_analogy": true}, {"formula": "ZrO2", "space_group": "P2_1/c", "share_of_atoms": 0.136, "formation_energy_eV_per_atom": -3.742, "structure_is_from": "the Materials Project"}], "energy_above_that_mixture_meV_per_atom": 98}, "notes_on_the_results": {"notes": ["Through its 7 O, Gd1 shares edges with 4 Gd and 2 Zr, and corners with 3 Gd and 4 Zr. Through its 6 O, Gd2 shares edges with 4 Gd and 2 Zr, and corners with 1 Gd (Gd–O–Gd 118°) and 4 Zr. Through its 6 O, Zr1 shares edges with 3 Gd and 2 Zr, and corners with 3 Gd and 3 Zr (Zr–O–Zr 114 to 154°). Through its 6 O, Zr2 shares edges with 1 Gd and 2 Zr, and corners with 5 Gd and 3 Zr (Zr–O–Zr 114 to 154°).", "Another structure of this formula, one from the Materials Project in space group Fd-3m, lies 79 meV per atom below the crystal. That structure has a formation energy of −3.746 eV per atom and 13.4 Å³ per atom, and is listed with 22 atoms in its primitive cell. On its own mesh of k-points, that structure's gap is 3.6 eV in r²SCAN (a full calculation may find another magnetic order, and a gap that differs by about 1 eV).", "The magnetic order is undecided, since the lowest states are too close to rank with confidence. Its opposed Gd moments are equal, as in an antiferromagnet, and it counts as ferrimagnetic only because no symmetry relates their sites.", "The band gap is indirect, from a point near k = (0.25, 0, 0) to a point near k = (0.5, 0.29, −0.02). Both edges of the gap belong to the spin of the positive moments. The least direct gap within one spin lies at a point near k = (0.35, 0.24, −0.17). Here k is in the reciprocal axes of the conventional cell."]}, "run_times": {"relaxation_and_ground_state": ["The learned potential PET-OMat, first guess at the structure, which DFT may not use (44 atoms): 11 s on 4 vCPUs (AMD EPYC).", "r²SCAN single point, 58 runs (spin-polarised): from 8 s (44 atoms, 12 k-points, light settings) to 1.8 min (88 atoms, 36 k-points) on 16 vCPUs, summing to 25 min.", "r²SCAN relaxation (44 atoms, 24 k-points, spin-polarised, 5 steps): 45 s on 16 vCPUs (Intel Xeon).", "r²SCAN single point with band energies, 3 runs (44 atoms, 72 k-points, spin-polarised): from 48 s (bands at 30 k-points) to 63 s (bands at 70 k-points) on 16 vCPUs (AMD EPYC), summing to 2.8 min.", "Together these used 7.7 vCPU-hours."]}}